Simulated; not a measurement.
{"formula": "Ag4(SO4)Te", "space_group": "P2_13", "property": "spin–orbit splittings at the band edges", "method": {"name": "r²SCAN with spin–orbit coupling", "program": "dft", "known_error": "In our tests on 11 semiconductors with no atom heavier than tellurium, r²SCAN's split-off energies were typically 5% under the measured ones (in Carrier and Wei, arXiv:cond-mat/0403409), while its gaps are usually too narrow, and its spin splittings have had only one test against measurement (Sakano et al., arXiv:1205.3005)."}, "notes": ["The bands, and so the gap, were made self-consistent with spin–orbit coupling, with no atom moved.", "Coordinates of k are in the reciprocal axes of the conventional cell.", "The remaining notes are on the crystal's structure and ground state.", "A crystal with this formula and space group has been made, but this one began from another, predicted structure, and needn't have the same arrangement of atoms.", "r²SCAN puts Cu's and Ag's filled d levels too high, so such a compound's gap is typically 0.8 to 1.5 eV too narrow, and can close."], "values": {"r²SCAN_gap_without_the_coupling_eV": 1.26, "r²SCAN_gap_with_the_coupling_eV": 1.21, "valence_top_at": "near k = (0.21, 0.19, 0.19)", "conduction_bottom_at": "Γ", "valence_spin_splitting_meV": 60, "conduction_spin_splitting_meV": 0, "conduction_spin_splitting_coefficient_α_eV_Å": "under 0.05"}, "structure": {"cell": {"a": 8.741}, "sites": [["Ag", "4a", 0.2593, 0.2593, 0.2593], ["Ag", "12b", 0.0418, 0.6524, 0.2756], ["Te", "4a", 0.5709, 0.5709, 0.5709], ["S", "4a", 0.8763, 0.8763, 0.8763], ["O", "4a", 0.9731, 0.9731, 0.9731], ["O", "12b", 0.0299, 0.2627, 0.7106]], "relaxed_in": "r²SCAN", "starting_structure": "a calculated one from the Open Quantum Materials Database"}, "ground_state": {"method": "r²SCAN", "program": "dft", "energy_above_hull_meV_per_atom": 0, "magnetic_order": "none"}, "notes_on_the_results": {"notes": ["Without the coupling, neither edge is a threefold level that lies clear of the other bands, so no split-off energy is given.", "Spins at the valence edge: the band's two branches lie 60 meV apart. The edge is a valley away from the k-points at which time reversal makes them meet, so it has no linear coefficient. Of such points the band comes nearest to the edge at X, 13 meV lower, near which its branches part by 2αk, with α of 0.17 eV Å along [1 0 0] and next to nothing across it.", "Spins at the conduction edge: the band's two branches lie within 1 meV of each other. Near Γ they have no splitting that is linear in k, or one with a coefficient under 0.05 eV Å. The fit gives about 0.021, which is too small to be resolved here."]}, "run_times": {"this_property": ["r²SCAN+SOC single point with band energies (40 atoms, 3×3×3 k-mesh, with a search for the band edges over many further k-points): 3.8 min on 16 vCPUs (AMD EPYC)."]}}